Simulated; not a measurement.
{"formula": "Zr6InSn", "space_group": "P-6m2", "property": "surface energy and work function", "of": {"face": "(1 0 -1 1)", "terminations": ["2 Zr, with 2 Zr at 0.61 Å and ZrSn at 1.87 Å beneath it as cut", "ZrIn, with ZrSn at 0.64 Å beneath it as cut"]}, "method": {"name": "r²SCAN on a slab", "program": "dft", "known_error": "In our r²SCAN tests, work functions were 0.2 eV too low on average and up to 0.7 (37 faces of 16 crystals), and five elements' mean surface energies within 21% of measurement; compounds' are untested."}, "notes": ["The surface stress is rough: in our test on one face of a metal, it went from 0.8 to 1.9 N/m with the mesh and the thickness.", "The cut breaks 21.0 Zr–Zr (3.11 to 3.18 Å), 10.5 Zr–In (3.16 Å) and 10.5 Zr–Sn (3.16 Å) bonds per nm², for the two new faces together.", "The slab's two sides differ, so its energy and stress are their means, and any pair of numbers is in the order of the terminations.", "The slab is bare and stoichiometric. A learned potential (PET-OMat) chose its cut and starting positions, from which r²SCAN relaxed it, with its middle held. A reconstruction may have been missed, and no other thickness was tried.", "The values leave out spin–orbit coupling."], "structure": {"cell": {"a": 6.312, "c": 5.188}, "sites": [["Zr", "3j", 0.4978, 0.5022, 0], ["Zr", "3k", 0.8347, 0.1653, 0.5], ["In", "1a", 0, 0, 0], ["Sn", "1d", "1/3", "2/3", 0.5]], "relaxed_in": "r²SCAN", "starting_structure": "a calculated one from the Alexandria database", "slab": {"atoms": 24, "thickness_A": 11.3, "surface_cell": {"a": 6.31, "b": 8.17, "gamma": 67.3}}}, "values": {"mean_surface_energy_J_per_m2": 1.8, "work_function_eV": [3.5, 3.82], "mean_tensile_surface_stress_averaged_over_directions_N_per_m": 1.9, "outer_atoms_move_out_from_slab_middle_A": [{"Zr": -0.2}, {"In": -0.07, "Zr": -0.1}]}, "ground_state": {"method": "r²SCAN", "program": "dft", "energy_above_hull_meV_per_atom": 23, "magnetic_order": "none"}, "notes_on_the_results": {"notes": ["Another cut of this face gives 1.79 J/m², as the mean of its two sides."]}, "run_times": {"this_property": ["The learned potential PET-OMat, first guess at the structure, which DFT may not use (8 atoms): 7 s on 4 vCPUs (AMD EPYC).", "The learned potential PET-OMat, screening and relaxations of candidate slabs, 3 runs (at most 112 atoms): from 37 s (1 face) to 2.6 min (12 faces) on 16 vCPUs (AMD EPYC), summing to 3.9 min.", "r²SCAN relaxation in a fixed cell, 4 runs (24 atoms, cell with vacuum, 6 steps): from 26 s to 2.2 min (both of those: 36 k-points) on 16 vCPUs, summing to 3.9 min.", "r²SCAN single point, 4 runs (24 atoms, cell with vacuum): from 24 s to 51 s (both of those: 81 k-points) on 16 vCPUs (AMD EPYC), summing to 2.5 min.", "r²SCAN single point, 3 runs (8 atoms): from 23 s (1,053 k-points) to 75 s (1,188 k-points) on 4 vCPUs (AMD EPYC), summing to 2.6 min.", "Together these used 2.9 vCPU-hours.", "These runs were for 4 cuts of its faces together."]}}